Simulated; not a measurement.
{"material": "amorphous Ti₆₁Ta₃₉ oxide", "family": "optical oxide films and glasses", "design": {"base": "Ta", "second": "Ti", "second_percent": 61, "third": null, "third_percent": 0, "fourth": null, "fourth_percent": 0}, "nominal_atomic_percent": {"O": 68.7, "Ta": 12.21, "Ti": 19.09}, "method": "The learned potential PET-MAD-S 1.6 cooled 6 melts of about 99 atoms (starting temperature 4000 to 4400 K) at 88 to 97 K/ps, with its pressure corrected to DFT's, to 45% of their starting temperature, and then to 300 K in a few ps. r²SCAN+rVV10 then relaxed each glass's atoms and volume at 0 K. Springs kept the hot anions from pairing. So fast a quench leaves more disorder than a real glass has, and the composition may really crystallise or unmix. VASP then calculated the cells in r²SCAN+rVV10 at one k-point, without spin. A cell counts as relaxed if no force is over 0.15 eV/Å. A learned potential proposes how the ions follow a strain or a field, and directions in which it slides are pinned. That can leave one cell's modulus a fifth too high. The moduli are Voigt's averages, an upper bound. Neighbours are counted within 1.32 times the cation's usual distance to its three nearest anions, and their means are over the cations. The mean bond length averages each kind of bond's median. The formation energy is from the elements' crystals and molecules, whose runs had their own cutoff and k-meshes, with no correction. The electrons' responses are plain r²SCAN's. The spectrum is of independent electrons on a finer mesh, with the empty bands raised by HSE06's shift. Tauc's line is fitted where α is 30,000 to 200,000 per cm, and no gap is given where it ends well below the cells' lowest transitions. The index is at 633 nm, from ε∞ in a finite field, with that spectrum's dispersion.", "check_against_measurements": {"summary": "Against measurements on dense films and bulk glasses of oxides and oxynitrides, this method's mean error, and its root-mean-square error in a change, were: density 1% low and 5% (45 cases); Young's modulus 18% low and 21% (29 cases); index 1% high and 3% (34 cases); dielectric constant κ 3% low and 37% (76 cases); Tauc gap 13% low and 23% (31 cases, and 1 with no value). Over amorphous materials of all sorts, they were 1% high and 2% for 50 bond lengths, and 1% high and 13% for 53 coordination numbers. No formation energy or thermal conductivity was compared.", "properties": {"density": {"bar": "met", "least_change_taken_as_resolved": "12%"}, "Young's modulus": {"bar": "missed, with an error in a change of 21% (23% among films), against a bar of 11% and 64% for predicting no change", "least_change_taken_as_resolved": "26%"}, "refractive index": {"bar": "missed, with an error in a change of 4.1% among films, against a bar of 3.5% and 19% for predicting no change", "least_change_taken_as_resolved": "7%"}, "dielectric constant κ": {"bar": "missed, with an error in a change of 37% (45% among films), against a bar of 15% and 90% for predicting no change", "least_change_taken_as_resolved": "57%"}, "Tauc gap": {"bar": "missed, with an error in a change of 23%, against a bar of 9% and 39% for predicting no change", "least_change_taken_as_resolved": "26%"}, "mean bond length": {"bar": "missed, with an error in a change of 2.7% among films, against a bar of 2% and 22% for predicting no change", "least_change_taken_as_resolved": "4%"}, "mean coordination number": {"bar": "missed, with an error in a change of 13% (15% among films), against a bar of 10% and 69% for predicting no change", "least_change_taken_as_resolved": "17%"}}}, "density_g_per_cm3": {"mean": 5.712, "standard_error": 0.061, "cells": 6}, "youngs_modulus_gpa": {"mean": 106.527, "standard_error": 6.377, "cells": 6}, "refractive_index": {"mean": 2.294, "standard_error": 0.018, "cells": 4}, "static_dielectric_constant": {"mean": 25.919, "standard_error": 1.419, "cells": 4}, "tauc_gap_ev": {"mean": 4.145, "standard_error": 0.043, "cells": 4}, "mean_coordination": {"mean": 5.688, "standard_error": 0.056, "cells": 6}, "mean_bond_length_angstrom": {"mean": 1.952, "standard_error": 0.004, "cells": 6}, "formation_energy_ev_per_atom": {"mean": -3.173, "standard_error": 0.005, "cells": 6}, "reuss_lower_bound_on_youngs_modulus_gpa": 87.242, "neighbours": {"O": {"Ta": {"number": 1.059, "median_distance_angstrom": 1.983}, "Ti": {"number": 1.534, "median_distance_angstrom": 1.931}}, "Ta": {"O": {"number": 6.0, "median_distance_angstrom": 1.983}}, "Ti": {"O": {"number": 5.491, "median_distance_angstrom": 1.931}}}, "spectrum": {"note": "Near and below the gap it includes the defect states that so fast a quench leaves.", "photon_energy_ev": [3.1, 3.6, 4.1, 4.6, 5.1, 5.6, 6.1, 6.6, 7.1], "epsilon_2": [0.0, 0.0, 0.018, 0.897, 3.386, 5.623, 6.281, 6.249, 5.958]}, "notes_on_the_results": {"remarks": ["HSE06's highest filled and lowest empty levels at Γ, which may be a defect's, lie 4.08, 4.19, 4.25, 4.11 eV apart in the cells. It puts the six levels on each side of the gap 1.18 eV further apart, on average, than r²SCAN does.", "Tauc's line is fitted to the cells' mean r²SCAN spectrum of independent electrons, raised by that much, where α is 30,000 to 200,000 cm⁻¹. α first reaches 10,000 cm⁻¹ at 4.30 eV and 100,000 cm⁻¹ at 4.70 eV.", "The cells' own indices are 2.294, 2.289, 2.252, 2.340, and those cells' mean density is 5.665 g/cm³."]}, "run_times": ["melt and quench on the learned potential PET-MAD-S 1.6 (99 atoms): 8,583 s on 4 vCPUs (AMD EPYC).", "r²SCAN+rVV10 relaxation in VASP, 6 runs (99 atoms): 560 to 6,851 s each on 16 vCPUs (AMD EPYC, Intel Xeon).", "r²SCAN response to a field in VASP, 4 runs (99 atoms): 986 to 2,156 s each on 16 vCPUs (AMD EPYC, Intel Xeon).", "r²SCAN+rVV10 force constants in VASP, 4 runs (99 atoms): 623 to 2,097 s each on 16 vCPUs (AMD EPYC, Intel Xeon).", "r²SCAN+rVV10 elastic constants in VASP, 6 runs (99 atoms): 1,019 to 1,983 s each on 16 vCPUs (AMD EPYC, Intel Xeon).", "HSE06 levels in VASP, 4 runs (99 atoms): 167 to 314 s each on 16 vCPUs (AMD EPYC, Intel Xeon).", "r²SCAN optical spectrum in VASP, 4 runs (99 atoms): 565 to 1,116 s each on 16 vCPUs (AMD EPYC, Intel Xeon).", "melt and quench on the learned potential PET-MAD-S 1.6 (with VASP's single points, to correct its pressure), 5 runs (99 atoms): 10,974 to 11,655 s each on 4 vCPUs (AMD EPYC)."]}